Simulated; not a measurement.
{"film": "amorphous In–Ga oxide (In:Ga = 1:5)", "defect": "none", "method": "Plane-wave PAW DFT in VASP 6.6.1, with the potentials In_d, Ga_d_GW, Zn, O and H, at 450 eV, in a periodic amorphous cell of about 72 metal atoms, made self-consistent at the one k-point (¼, ¼, ¼). Each run begins with a rough one in PBEsol, which in a charged cell gives a BRMIX warning, as it starts from neutral atoms. Every run is a single point at a structure that r²SCAN relaxed in our DFT code, in a cell that a learned potential had quenched. r²SCAN and LAK are meta-GGAs, and HSE06 is a screened hybrid. A shift is a core electron's binding energy, as XPS sees it, less its element's mean in the perfect cell. An initial-state shift has no hole, and is that of the depth of r²SCAN's 1s level, for the metals too. A shift with the hole comes from the cost in total energy of taking an electron from one atom's O 1s, In 3d, Ga 2p or Zn 2p shell and out of the cell, while the valence electrons relax, without spin, and the atoms and the other core electrons are held. That cost less the 1s level's depth is set against its mean over eight O, or two atoms of that metal, drawn at random from the perfect cell, and the difference is added to the initial-state shift. So a cell's drawn atoms of one element have the same mean shift in every method, and the methods' agreement on the metals is partly by construction. The crystals were relaxed in r²SCAN in VASP, and then run likewise. In, Ga and Zn count as bonded to O within 2.65, 2.35 and 2.5 Å, and to H within 2.45, 2.2 and 2.25, and H to O within 1.3.", "film's_making": "The film is modelled by 8 cubic, periodic and stoichiometric cells of 180 atoms, with no surface and no hydrogen of their own. A learned potential cooled each from a melt, at 10 K/ps from 1,900 to 700 K, at no pressure. r²SCAN relaxed the cells to zero pressure, though a cube keeps a shear stress of about 1 GPa, and aged them: it put a vacancy (neutral, and +2) or a proton at each O, or a hydride beside each metal atom, relaxed, undid that and relaxed again, and kept any form that was over 0.04 eV lower with no O–O or metal–metal bond. A wider search can still find lower ones. A sputtered or ALD film isn't made so, and its structure may differ.", "known_errors": "An initial-state shift can have the wrong sign beside a defect: in our first 450 or so defects, r²SCAN's hole added 0.4 to 1.0 eV at a hydroxyl, and took 0.3 to 1.0 eV from a metal with trapped electrons, 0.2 ± 0.1 from a hydride's metal and 0.1 ± 0.2 from an O beside a vacancy. Beside a charged defect that was alone, with no free carriers, the shifts would be roughly 0.2 eV higher for each positive charge and lower for each negative one, which can be 100% of them, and that isn't added. The few drawn atoms leave the zero of the shifts with a hole unsure by about 0.04 eV, or 8% of a shift of 0.5 eV. In five defects' cells, a cutoff of 600 eV or four k-points moved r²SCAN's shifts by at most 0.01 eV, or 2% of their mean size. Between gases, such shifts were within about 5% of those of PySCF with all electrons, though each metal had only two or three gases. No larger cell was tried, and no second code has repeated a film.", "lab_check": "Against hydroxyls' measured O 1s shifts in eight crystalline hydroxides and oxyhydroxides, r²SCAN's were 14% (0.16 eV) off on average, mostly too small, which passes our bar of 25%. LAK's and HSE06's were 12% off. In amorphous InGaZnO₄, ZnGa₂O₄ and ZnAl₂O₄, seven separations of O 1s from a metal's line, less the same in that metal's own oxide, were 92% (0.23 eV) off in r²SCAN, which misses that bar, though the sources themselves scatter by 0.1 to 0.3 eV. The shifts of metal–metal bonds in GaSe and InSe had the right sign and were 33% too small, but are too few for a test. No shift at a vacancy or a hydride was checked.", "series": "XPS shifts: perfect cells of amorphous In–Ga oxide (In:Ga = 1:5)", "cell": {"name": "cell 3", "atoms": "In12 Ga60 O108", "side_Å": 13.06, "film's_density_g/cm³": 5.5}, "atoms": [{"line": "In 3d of atom 4", "neighbours": "O at 2.07, 2.09, 2.16, 2.26, 2.27 and 2.36 Å; nearest metal Ga at 2.91 Å", "initial-state_shift_in_r²SCAN_eV": -0.15, "shift_with_the_hole_eV": {"r²SCAN": -0.12, "LAK": -0.12, "HSE06": -0.13}}, {"line": "In 3d of atom 7", "neighbours": "O at 2.08, 2.11, 2.16, 2.25 and 2.26 Å; nearest metal Ga at 3.14 Å", "initial-state_shift_in_r²SCAN_eV": 0.24, "shift_with_the_hole_eV": {"r²SCAN": 0.21, "LAK": 0.21, "HSE06": 0.22}}, {"line": "Ga 2p of atom 13", "neighbours": "O at 1.88, 1.91, 1.94, 1.95 and 2.04 Å; nearest metal Ga at 3.13 Å", "initial-state_shift_in_r²SCAN_eV": 0.01, "shift_with_the_hole_eV": {"r²SCAN": -0.01, "LAK": -0.01, "HSE06": 0.0}}, {"line": "Ga 2p of atom 64", "neighbours": "O at 1.85, 1.87, 1.91, 1.97 and 2.09 Å; nearest metal Ga at 2.87 Å", "initial-state_shift_in_r²SCAN_eV": -0.1, "shift_with_the_hole_eV": {"r²SCAN": -0.09, "LAK": -0.08, "HSE06": -0.1}}, {"line": "O 1s of atom 88", "neighbours_(and_how_many_O_each_metal_has)": "Ga at 1.81 Å (4 O), Ga at 1.84 Å (4 O), Ga at 2.06 Å (6 O)", "initial-state_shift_in_r²SCAN_eV": 0.09, "shift_with_the_hole_eV": {"r²SCAN": 0.19, "LAK": 0.2, "HSE06": 0.19}}, {"line": "O 1s of atom 90", "neighbours_(and_how_many_O_each_metal_has)": "Ga at 1.88 Å (4 O), Ga at 1.91 Å (5 O), Ga at 2.07 Å (5 O)", "initial-state_shift_in_r²SCAN_eV": 0.05, "shift_with_the_hole_eV": {"r²SCAN": -0.1, "LAK": -0.09, "HSE06": -0.1}}, {"line": "O 1s of atom 125", "neighbours_(and_how_many_O_each_metal_has)": "Ga at 1.78 Å (4 O), Ga at 1.85 Å (5 O), Ga at 2.03 Å (5 O)", "initial-state_shift_in_r²SCAN_eV": 0.11, "shift_with_the_hole_eV": {"r²SCAN": 0.21, "LAK": 0.2, "HSE06": 0.21}}, {"line": "O 1s of atom 130", "neighbours_(and_how_many_O_each_metal_has)": "Ga at 1.84 Å (4 O), Ga at 1.84 Å (4 O), In at 2.26 Å (6 O)", "initial-state_shift_in_r²SCAN_eV": -0.06, "shift_with_the_hole_eV": {"r²SCAN": -0.08, "LAK": -0.07, "HSE06": -0.08}}, {"line": "O 1s of atom 148", "neighbours_(and_how_many_O_each_metal_has)": "Ga at 1.82 Å (4 O), Ga at 1.86 Å (4 O), In at 2.23 Å (6 O)", "initial-state_shift_in_r²SCAN_eV": 0.17, "shift_with_the_hole_eV": {"r²SCAN": 0.11, "LAK": 0.12, "HSE06": 0.12}}, {"line": "O 1s of atom 159", "neighbours_(and_how_many_O_each_metal_has)": "Ga at 1.82 Å (4 O), Ga at 1.96 Å (5 O), In at 2.04 Å (5 O)", "initial-state_shift_in_r²SCAN_eV": -0.38, "shift_with_the_hole_eV": {"r²SCAN": -0.42, "LAK": -0.44, "HSE06": -0.43}}, {"line": "O 1s of atom 160", "neighbours_(and_how_many_O_each_metal_has)": "Ga at 1.86 Å (4 O), Ga at 1.87 Å (5 O), Ga at 2.09 Å (5 O)", "initial-state_shift_in_r²SCAN_eV": -0.05, "shift_with_the_hole_eV": {"r²SCAN": -0.1, "LAK": -0.1, "HSE06": -0.09}}, {"line": "O 1s of atom 167", "neighbours_(and_how_many_O_each_metal_has)": "Ga at 1.85 Å (4 O), Ga at 1.87 Å (5 O), Ga at 1.93 Å (5 O)", "initial-state_shift_in_r²SCAN_eV": -0.02, "shift_with_the_hole_eV": {"r²SCAN": 0.09, "LAK": 0.09, "HSE06": 0.08}}], "initial-state_shifts_of_all_its_atoms_in_r²SCAN_eV": {"In": {"atoms": 12, "standard_deviation": 0.34, "least": -0.41, "most": 0.55, "mean_by_neighbours,_where_three_or_more_have_them": {"the 5 with 5 O": 0.13, "the 7 with 6 O": -0.1}}, "Ga": {"atoms": 60, "standard_deviation": 0.26, "least": -0.65, "most": 0.69, "mean_by_neighbours,_where_three_or_more_have_them": {"the 39 with 4 O": 0.01, "the 20 with 5 O": -0.01}}, "O": {"atoms": 108, "standard_deviation": 0.37, "least": -1.08, "most": 0.94, "mean_by_neighbours,_where_three_or_more_have_them": {"the 3 with Ga2": -0.97, "the 53 with Ga3": 0.15, "the 6 with In2Ga": -0.27, "the 3 with In2Ga2": 0.1, "the 37 with InGa2": -0.09}}}, "mean_binding_energy_of_O_1s_less_a_metal_line's,_less_the_same_in_its_crystalline_oxide_eV": {"In 3d, against In₂O₃": {"r²SCAN": 0.42, "LAK": 0.43, "HSE06": 0.4}, "Ga 2p, against β-Ga₂O₃": {"r²SCAN": -0.1, "LAK": -0.1, "HSE06": -0.11}}, "mean_seconds_for_one_hole_on_16_vCPUs,_with_the_last_two_starting_from_r²SCAN's_orbitals": {"the start in PBEsol": 273, "r²SCAN": 393, "LAK": 483, "HSE06": 2773}, "run_times": ["r²SCAN ground state, with core levels and field gradients, in VASP (180 atoms): 642 s on 16 vCPUs (Intel Xeon).", "single points with a core hole in r²SCAN, then LAK, then HSE06, in VASP, 12 runs (180 atoms): 2,885 to 4,990 s each on 16 vCPUs (AMD EPYC, Intel Xeon).", "LAK ground state, with core levels and field gradients, in VASP (180 atoms): 1,088 s on 16 vCPUs (AMD EPYC).", "HSE06 ground state, with core levels and field gradients, in VASP (180 atoms): 3,442 s on 16 vCPUs (AMD EPYC)."]}